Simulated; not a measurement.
{"formula": "Ta6CrFe5", "space_group": "Cmmm", "property": "magnetocrystalline anisotropy and orbital moments", "method": {"name": "r²SCAN with spin–orbit coupling, in the projected form, by second variation, summed by tetrahedra", "program": "dft", "known_error": "On 20 ferromagnetic metals in our tests, given their measured structures and orders, it had the measured easy direction for 16 and the anisotropy constant within a factor of two for 10, but another order can reverse its sign. r²SCAN has no unique form for spins that can tilt. On 60 random magnets with small cells, in the DFT code but with smearing, older PAW data and coarser k-meshes, the spin–orbit part in its multicollinear form, which we trust less, differed from the projected form's by a median of 21%, and had the other sign for 6. In the projected form, second variation came within 10% of self-consistent runs for 56 of the 58 of those that had both."}, "notes": ["The anisotropy field is 2K/M, the magnetic hardness is √(K/μ₀M²), and the bound on the energy product is for a coercivity as large as that field.", "With so heavy an element, second variation can be a third off a self-consistent result.", "The anisotropy is for 0 K, and includes the dipolar energy. We haven't tested the orbital moments against measurements.", "An element's sites are numbered as they come in the structure.", "The remaining notes are on the crystal's structure and ground state.", "r²SCAN puts the magnetic metals Cr, Fe and Co too low in energy beside many of their compounds, so one that has been made can seem unstable, most of all where that element is among its competing phases.", "r²SCAN can give a metal moments that are too large, or that the real one lacks, and can choose the wrong order."], "structure": {"cell": {"a": 4.336, "b": 12.979, "c": 6.116}, "sites": [["Ta", "4k", 0, 0, 0.25], ["Ta", "8n", 0, 0.3335, 0.2501], ["Cr", "2b", 0.5, 0, 0], ["Fe", "2c", 0.5, 0, 0.5], ["Fe", "4i", 0, 0.1673, 0], ["Fe", "4j", 0, 0.1672, 0.5]], "relaxed_in": "r²SCAN", "starting_structure": "a calculated one from the Alexandria database"}, "values": {"anisotropy_constant_MJ_per_m3": 1.22, "anisotropy_energy_meV_per_magnetic_atom": 0.26, "easy_axis": "c", "hard_axis": "a", "direction_is_clear_of_the_k_point_error": true, "anisotropy_field_T": 11, "magnetic_hardness_parameter": 4.41, "bound_on_the_energy_product_kJ_per_m3": 16, "spin_magnetisation_T": 0.28, "orbital_moments_μB": {"spins along c": {"Ta1": 0.001, "Ta2": -0.004, "Cr": -0.028, "Fe1": 0.042, "Fe2": 0.036, "Fe3": 0.039}, "spins along b": {"Ta1": -0.007, "Ta2": -0.005, "Cr": -0.022, "Fe1": 0.04, "Fe2": 0.04, "Fe3": 0.036}}}, "ground_state": {"method": "r²SCAN", "program": "dft", "energy_above_hull_meV_per_atom": 55, "magnetic_order": "ferromagnetic"}, "notes_on_the_results": {"notes": ["Spin–orbit coupling is added to the collinear state by second variation. In r²SCAN the spin moments within atomic spheres are Ta1 −0.22, Ta2 −0.26, Cr −0.11, Fe1 1.41, Fe2 1.46, Fe3 1.49 μB.", "The easiest direction is c. Spins along b cost 0.262 meV per magnetic atom more, and along a, the hardest, 0.299. The barrier between the first two is K = 1.22 MJ/m³, to within about 0.10 from the k-points and how they are summed.", "In meV per magnetic atom, the energy along b less that along c is made of +0.253 from spin–orbit coupling in second variation with smearing, +0.008 from removing the smearing and +0.000 from the dipolar fields between the atoms (without a sample's shape). Half the change in each element's spin–orbit energy is Ta +0.246, Cr −0.010, Fe +0.001. That splits what two elements cause together equally between them, and would add up to the first part if second order were exact.", "Orbital moments are means over a site's atoms, projected on orthogonalised (Löwdin) atomic orbitals, in second variation, and positive where parallel to the atom's spin.", "The dipolar part is summed over the spin density of the run without spin–orbit coupling. It leaves out each atom's field on itself, taking an atom to be all the points that lie nearest to it.", "In its projected form, r²SCAN sees the spin density only along the direction that is being tested, so a tilt of the spins away from that direction has no exchange field.", "The finest k-mesh has 8,100 points. The directions' energies are summed on it by tetrahedra, which have no smearing but converge more slowly with the k-mesh. The density, the spin and orbital moments and the elements' shares have a Gaussian smearing of 0.1 eV. The PAW data and the cutoff, of 561 eV, are the defaults of the DFT code."]}, "run_times": {"this_property": ["r²SCAN single point (12 atoms, 300 k-points, spin-polarised): 25 s on 8 vCPUs (Intel Xeon).", "NumPy and SciPy, dipolar sum over the spin density: 3 s on 8 vCPUs (Intel Xeon).", "r²SCAN single point with force-theorem magnetic anisotropy, continued from the converged state, 2 runs (12 atoms, 300 k-points, spin-polarised): 5.9 min (2,400-point k-mesh for the non-self-consistent bands) and 16 min (8,100-point k-mesh for the non-self-consistent bands) on 8 vCPUs (Intel Xeon).", "Together these used 3.0 vCPU-hours."]}}